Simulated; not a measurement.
{"formula": "CuPd5Se8", "space_group": "F-43m", "property": "plasma frequency and Fermi velocity", "method": {"name": "r²SCAN", "program": "The DFT code and BoltzTraP2 26.3.1", "known_error": "In our tests on 28 metals, its plasma frequencies missed the measured ones by 13% in the median and were mostly too high, most of all in the magnets Fe and FeSn, at 1.7 and 2.6 times the measured."}, "notes": ["BoltzTraP2 interpolated the bands from 73 irreducible k-points. The sums over the Fermi surface are at 300 K, without spin–orbit coupling. The plasma frequency is Drude's, unscreened. All electrons are taken to have one mean free path λ, which isn't calculated. Correlations that make electrons heavier are left out."], "values": {"plasma_frequency_eV": 2.49, "rms_fermi_velocity_1e5_m_per_s": 3.17, "resistivity_times_mean_free_path_1e-16_ohm_m2": 27.6}, "structure": {"cell": {"a": 10.505}, "sites": [["Cu", "4a", 0, 0, 0], ["Pd", "4c", 0.25, 0.25, 0.25], ["Pd", "16e", 0.6249, 0.6249, 0.6249], ["Se", "16e", 0.3855, 0.3855, 0.3855], ["Se", "16e", 0.8673, 0.8673, 0.8673]], "relaxed_in": "r²SCAN", "starting_structure": "a calculated one from the Alexandria database"}, "ground_state": {"method": "r²SCAN", "program": "dft", "energy_above_hull_meV_per_atom": 21, "magnetic_order": "none"}, "notes_on_the_results": {"notes": ["On their own k-mesh, these sums have 0.49 states per eV and atom at the Fermi level."]}, "run_times": {"this_property": ["r²SCAN single point with band energies, 2 runs (14 atoms, 6×6×6 k-mesh): 37 s (bands at 20 k-points) and 47 s (bands at 35 k-points) on 4 vCPUs (AMD EPYC).", "r²SCAN single point with band energies, 3 runs (14 atoms, 6×6×6 k-mesh): from 18 s (bands at 73 k-points) to 70 s (bands at 320 k-points) on 16 vCPUs (AMD EPYC), summing to 2.6 min.", "BoltzTraP2, band interpolation and Boltzmann transport, 3 runs (14 atoms, 7 bands): from 3 s (20 irreducible k-points) to 4 s (73 irreducible k-points) on 4 vCPUs (Intel Xeon), summing to 10 s.", "Together these used 47 vCPU-minutes."]}}